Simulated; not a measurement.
{"formula": "Ag2MnGeS4", "space_group": "I-4", "property": "refractive index and optical absorption", "method": {"name": "r²SCAN by independent particles, moved to HSE06's gap, without excitons, local fields, phonons or spin–orbit coupling", "program": "dft", "known_error": "We have no test on magnets, and in our tests on 54 other crystals with direct gaps over 1.2 eV, it missed the refractive index measured below the gap by 3% on average."}, "notes": ["In a magnet one shift for all transitions is crude, and those within an ion's own shell, which colour many such crystals, are missing.", "The onsets share the error of HSE06's gap. In our tests on eight chalcogenides of divalent manganese, HSE06 missed the measured gap by 0.3 eV on average, and was about 1 eV too narrow in the one oxide.", "The remaining notes are on the crystal's structure and ground state.", "r²SCAN can choose the wrong magnetic order, or give one to a crystal that really has none."], "caution": "The crystal's structure or ground state is in some doubt; see the notes after the results.", "values": {"refractive_index_at_long_wavelengths": 2.47, "electronic_permittivity": 6.09, "refractive_index_at_589_nm": 2.7, "refractive_index_at_589_nm_by_polarisation": {"across c": 2.7, "along c": 2.68}, "birefringence_at_long_wavelengths": 0.026, "birefringence_at_589_nm": 0.02, "abbe_number": null, "onset_of_direct_absorption_at_1_per_μm_eV": 2.35, "onset_above_band_gap_eV": 0.03, "onset_of_direct_absorption_at_10_per_μm_eV": 2.87, "direct_absorption_at_589_nm_per_μm": 0, "efficiency_of_an_ideal_solar_cell_0.5_μm_thick_by_direct_absorption_percent": 15.2}, "structure": {"cell": {"a": 5.735, "c": 10.742}, "sites": [["Ag", "2a", 0, 0, 0], ["Ag", "2c", 0, 0.5, 0.25], ["Mn", "2b", 0, 0, 0.5], ["Ge", "2d", 0, 0.5, 0.75], ["S", "8g", 0.2147, 0.2654, 0.6301]], "relaxed_in": "r²SCAN", "starting_structure": "a calculated one, made by putting other elements into a structure from the Materials Project or the Crystallography Open Database and relaxing it with the learned potential PET-OMat"}, "ground_state": {"method": "r²SCAN", "program": "dft", "energy_above_hull_meV_per_atom": 0, "magnetic_order": "antiferromagnetic"}, "notes_on_the_results": {"notes": ["Every transition is moved up by 0.75 eV, which makes the least direct gap 2.32 eV, as in HSE06. That is also its band gap.", "The transition across r²SCAN's least direct gap is allowed: its Kane energy 2|p|²/m is 3.69 eV, as a mean over polarisations (3.5 across c and 4.1 along c). That is summed over the 3 transitions within about 0.03 eV of the lowest.", "The polarisations' onsets lie close together: their spread, from where one reaches 1 per μm to where all do, is 0.03 eV.", "Up to 9 eV, the mean ε₂, smoothed, has peaks of 6.3 at 4.9 eV and 7.8 at 8.0 eV.", "The mean index rises by 0.2615 from 656 to 486 nm, for an Abbe number of 6.5, which doesn't count, since the crystal absorbs at or near those wavelengths.", "Sunlight (AM1.5G) offers 8.6 mA/cm² above the band gap of 2.32 eV, of which a film 500 nm thick on a mirror, with no reflection at its front, absorbs 8.2. With only the radiative loss of a perfect absorber with that gap, a film's efficiency would be 15.2%.", "The remaining notes are on the crystal's structure and ground state.", "Without a U, the gap in r²SCAN of a compound with moments on an open d shell can be several times too narrow."]}, "run_times": {"this_property": ["HSE06 single point with band energies (16 atoms, 18 k-points, bands at 7 k-points, spin-polarised): 1.9 min on 16 vCPUs (AMD EPYC).", "r²SCAN single point with independent-particle optics, 2 runs (16 atoms, 128 k-points, spin-polarised): 62 s (1 k-point for the optics, 37 empty bands) and 10 min (77 empty bands) on 16 vCPUs (AMD EPYC).", "Together these used 3.5 vCPU-hours."]}}